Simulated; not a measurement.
{"formula": "GeV2O6", "space_group": "P-1", "property": "Bader charges", "method": {"name": "r²SCAN+U (U = 1 eV on V), with Bader's analysis of the density", "program": "our DFT code", "known_error": "In our tests on over 100 crystals, our DFT code's and VASP's mean charges of an element differed by 0.01 e in the median, and by about 0.3 e at most, in perchlorates, where our DFT code's match a calculation with all the electrons."}, "notes": ["Sites are numbered by element in the order of the structure's list, and are given only where an element's atoms differ by 0.05 e or more.", "A Bader charge is not an oxidation state: in a salt it's usually smaller, and in an alloy it also counts how the atoms share the space.", "Our own script averages the atoms' charges, and gives any maximum of the density on a bond between two like atoms of a non-metal or metalloid to those atoms.", "The remaining notes are on the crystal's structure and ground state.", "r²SCAN+U can choose the wrong magnetic order, or give one to a crystal that really has none.", "A U can give moments to a compound with one d electron that really has none, as it does the metal SrVO₃, and VO₂, whose ions really pair."], "caution": "The crystal's structure or ground state is in some doubt; see the notes after the results.", "values": {"mean_charges_e": {"Ge": 2.58, "V": 2.22, "O": -1.17}, "charges_of_unlike_sites_e": {"O1": -1.17, "O2": -1.09, "O3": -1.25}, "mean_basin_volumes_Å3": {"Ge": 6.1, "V": 6.9, "O": 12.2}}, "structure": {"cell": {"a": 2.872, "b": 4.644, "c": 7.082, "alpha": 87, "beta": 80.5, "gamma": 88.59}, "sites": [["Ge", "1a", 0, 0, 0], ["V", "2i", 0.327, 0.4679, 0.3147], ["O", "2i", 0.0678, 0.3112, 0.8108], ["O", "2i", 0.2268, 0.7052, 0.5499], ["O", "2i", 0.4414, 0.1736, 0.1258]], "relaxed_in": "r²SCAN+U (U = 1 eV on V)", "starting_structure": "a calculated one from the Alexandria database"}, "ground_state": {"method": "r²SCAN+U", "program": "our DFT code", "energy_above_hull_meV_per_atom": 58, "magnetic_order": "ferromagnetic", "kind_of_order_is_decided_in_this_method": false}, "notes_on_the_results": {"notes": ["The remaining notes are on the crystal's structure and ground state.", "The magnetic order is undecided, since the lowest states are too close to rank with confidence.", "The gap depends on the order: in r²SCAN+U and on the same k-points, another state, with opposed spins and no net moment, has a gap that is 0.18 eV wider."]}, "run_times": {"this_property": ["Our DFT code, r²SCAN+U single point with Bader charges (9 atoms, 416 k-points, spin-polarised): 28 s on 16 vCPUs (Intel Xeon)."]}}